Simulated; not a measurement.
{"formula": "GeSiS4", "space_group": "I-4", "property": "Pockels effect", "method": {"name": "r²SCAN perturbation theory for χ⁽²⁾, the Raman tensors, the Born charges and the vibrations at Γ, in a clamped cell at 0 K and at low optical frequency", "program": "The DFT code, with our own scripts for combining those by Veithen, Gonze and Ghosez's formula", "known_error": "In our tests on ten bulk crystals with gaps over 1.5 eV in r²SCAN, a main entry was typically 16% from the measured one and 0.6 to 1.3 times it, but three or four times off against films of AlN and GaN, and other entries were rougher."}, "notes": ["r is in Voigt's notation, with x, y and z along a, b and c. Symmetry gives the entries that aren't listed, and all change sign in the inverted crystal.", "Each largest value is over all polarisations of the light and directions of the field. The field's sense, which isn't given, is the one that makes r positive, and its parts' signs follow that.", "A field E changes the refractive index n by −n³rE/2.", "The remaining notes are on the crystal's structure and ground state.", "The gap in r²SCAN is typically 20 to 30% too narrow, by our tests."], "structure": {"cell": {"a": 5.62, "c": 8.846}, "sites": [["Ge", "2a", 0, 0, 0], ["Si", "2c", 0, 0.5, 0.25], ["S", "8g", 0.2229, 0.2592, 0.1288]], "relaxed_in": "r²SCAN", "starting_structure": "a calculated one from the Alexandria database"}, "values": {"largest_r_pm_per_V": 4.34, "largest_n3r_pm_per_V": 50.7, "largest_n3r_over_the_permittivity_along_the_field_pm_per_V": 6.72, "of_the_largest_r": {"light_polarised": "at θ = 57° from z and φ = −34° from x", "field": "at θ = 51° from z and φ = −41° from x", "electrons_part_pm_per_V": 3.52, "ions_part_pm_per_V": 0.82, "clamped_permittivity_along_the_field": 7.73, "vibrations_that_give_most": [{"frequency_cm-1": 170, "part_pm_per_V": 0.69, "kinetic_energy": "63% on S and 36% on Ge"}, {"frequency_cm-1": 112, "part_pm_per_V": 0.48, "kinetic_energy": "93% on S"}, {"frequency_cm-1": 199, "part_pm_per_V": 0.38, "kinetic_energy": "44% on S, 33% on Ge and 23% on Si"}]}, "of_the_largest_n3r_over_the_permittivity": {"light_polarised": "at θ = 51° from z and φ = −34° from x", "field": "at θ = 65° from z and φ = −40° from x", "refractive_index": 2.273, "r_pm_per_V": 4.25, "electrons_part_pm_per_V": 3.46, "ions_part_pm_per_V": 0.8, "clamped_permittivity_along_the_field": 7.43, "vibrations_that_give_most": [{"frequency_cm-1": 112, "part_pm_per_V": 0.59, "kinetic_energy": "93% on S"}, {"frequency_cm-1": 199, "part_pm_per_V": 0.48, "kinetic_energy": "44% on S, 33% on Ge and 23% on Si"}]}, "r_pm_per_V": {"r63": -3.63, "r41": -3.54, "r13": 1.48, "r51": 0.96}, "electrons_parts_pm_per_V": {"r63": -2.85, "r41": -2.74, "r13": 1.35, "r51": 1.3}, "ions_parts_pm_per_V": {"r63": -0.78, "r41": -0.79, "r13": 0.12, "r51": -0.34}, "refractive_indices_for_light_polarised": {"across c": 2.256, "along c": 2.298}}, "ground_state": {"method": "r²SCAN", "program": "dft", "energy_above_hull_meV_per_atom": 9, "magnetic_order": "none"}, "notes_on_the_results": {"notes": ["The electrons' response keeps r²SCAN's own gap, which is about 3.1 eV on its k-mesh, though a mesh can miss the band edges. The cell is clamped, as above its acoustic resonances, so the part that a piezoelectric strain adds is left out.", "The product n³r is largest for about the same light and field as r."]}, "run_times": {"this_property": ["r²SCAN DFPT Raman tensors and χ⁽²⁾ with their ground state (6 atoms, 3×3×3 k-mesh, 6×6×6 k-mesh for the field's response in a reduced basis): 4.0 min on 16 vCPUs (AMD EPYC).", "r²SCAN DFPT Γ-point phonons, permittivity and Born charges with their ground state (6 atoms, 4×4×4 k-mesh, 4×4×4 k-mesh for the field's response in a reduced basis): 2.7 min on 4 vCPUs (AMD EPYC).", "Together these used 74 vCPU-minutes."]}}